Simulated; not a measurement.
{"formula": "Y2MnNi4Ge3", "space_group": "P-4m2", "property": "Bader charges", "method": {"name": "r²SCAN, with Bader's analysis of the density", "program": "our DFT code", "known_error": "In our tests on over 100 crystals, our DFT code's and VASP's mean charges of an element differed by 0.01 e in the median, and by about 0.3 e at most, in perchlorates, where our DFT code's match a calculation with all the electrons."}, "notes": ["Sites are numbered by element in the order of the structure's list, and are given only where an element's atoms differ by 0.05 e or more.", "A Bader charge is not an oxidation state: in a salt it's usually smaller, and in an alloy it also counts how the atoms share the space.", "Our own script averages the atoms' charges, and gives any maximum of the density on a bond between two like atoms of a non-metal or metalloid to those atoms.", "Electrons between the atoms, as in an electride, count as an atom's unless the density has a maximum there.", "The remaining notes are on the crystal's structure and ground state.", "r²SCAN can give a metal moments that are too large, or that the real one lacks, and can choose the wrong order."], "caution": "The crystal's structure or ground state is in some doubt; see the notes after the results.", "structure": {"cell": {"a": 4.019, "c": 9.775}, "sites": [["Y", "2g", 0, 0.5, 0.256], ["Mn", "1a", 0, 0, 0], ["Ni", "1c", 0.5, 0.5, 0.5], ["Ni", "1d", 0, 0, 0.5], ["Ni", "2g", 0, 0.5, 0.8676], ["Ge", "1b", 0.5, 0.5, 0], ["Ge", "2g", 0, 0.5, 0.6298]], "relaxed_in": "r²SCAN", "starting_structure": "a calculated one from the Alexandria database"}, "values": {"mean_charges_e": {"Y": 1.75, "Mn": 0.45, "Ni": -0.61, "Ge": -0.5}, "charges_of_unlike_sites_e": {"Ni1": -0.37, "Ni2": -0.36, "Ni3": -0.84}, "mean_basin_volumes_Å3": {"Y": 15.0, "Mn": 13.3, "Ni": 15.1, "Ge": 18.1}}, "ground_state": {"method": "r²SCAN", "program": "our DFT code", "energy_above_hull_meV_per_atom": 26, "magnetic_order": "antiferromagnetic"}, "notes_on_the_results": {"notes": ["The remaining notes are on the crystal's structure and ground state.", "Against the structure on which the magnetic orders were first compared, the lowest one's relaxation strains the crystal by up to 2.5% and shifts atoms by up to 0.05 Å."]}, "run_times": {"this_property": ["Our DFT code, r²SCAN single point with Bader charges (20 atoms, 400 k-points, spin-polarised): 2.4 min on 16 vCPUs (AMD EPYC)."]}}